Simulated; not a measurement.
{"formula": "PbPuBr6", "space_group": "C2/m", "property": "one free layer's structure and bands, and the energy to peel it off the crystal", "method": {"name": "r²SCAN+rVV10, with HSE06 for the gap that is marked so", "program": "dft", "known_error": "Layers with moments or a Hubbard U are all but untested against measurement, and in our tests of r²SCAN+rVV10 on others its exfoliation energies lay within the wide scatter of measurements for three crystals and 35% under the one measurement for a fourth, the gaps of 11 monolayers were on average a fifth narrower than tunnelling spectra give on a substrate (which itself narrows them), and the ionisation energies of three dichalcogenides were within 0.15 eV of the usual values on a substrate, so that with the narrow gaps their affinities came out 0.4 to 0.6 eV too large, while wide-gap BN's ionisation energy was 1.5 eV too small. Those tests were all without HSE06."}, "notes": ["Here k is in the reciprocal vectors of the layer's cell.", "The f electrons may fill other orbitals in each run in HSE06 or with spin–orbit coupling, which isn't checked, so those gaps are less sure.", "The layer's other figures leave out spin–orbit coupling.", "The free layer keeps the order of spins that it has within the crystal, and no other was tried.", "The shortest contact between the crystal's layers is Br–Br.", "The layer was relaxed with about 14 Å of vacuum between its images, keeping its symmetry, and wasn't tested for distortions or unstable vibrations. Its cell is converged to about 0.3% by its stress, with any steps made between relaxations in fixed cells.", "The space group and the ground state are the bulk crystal's, as are the sizes of the errors in the later notes, though their warnings about the method hold for the layer too.", "The remaining notes are on the crystal's structure and ground state.", "A partly filled 5f shell has several states in r²SCAN, and a calculation can end in one that is up to 0.1 eV per atom above the lowest, with another gap and another ranking of the magnetic orders.", "r²SCAN puts the filled 5f levels of plutonium too high and the empty ones too low, so the real gap may be much wider than r²SCAN's, as it was by 1.5 to 2 eV in our tests of three dioxides.", "r²SCAN+rVV10 can choose the wrong magnetic order, or give one to a crystal that really has none."], "caution": "Some of these results are doubtful; see the notes after them.", "structure": {"free_layer": {"layer_group_in_its_standard_setting": "p112/m", "cell": {"a": 7.222, "b": 7.134, "gamma": 106.38}, "columns": ["element", "x", "y", "height_Å", "moment_within_its_sphere_μB"], "atoms": [["Pb", 0.0, 0.0, 0.0, 0.0], ["Pu", 0.5, 0.5, 0.0, 4.01], ["Br", 0.2645, 0.2728, -1.921, -0.04], ["Br", 0.7355, 0.7272, -1.921, -0.04], ["Br", 0.2673, 0.745, 0.0, -0.04], ["Br", 0.7327, 0.255, 0.0, -0.04], ["Br", 0.2645, 0.2728, 1.921, -0.04], ["Br", 0.7355, 0.7272, 1.921, -0.04]], "relaxed_in": "r²SCAN+rVV10"}, "bulk_crystal": {"cell": {"a": 7.166, "b": 11.463, "c": 7.162, "beta": 106.1}, "sites": [["Pb", "2a", 0, 0, 0], ["Pu", "2d", 0, 0.5, 0.5], ["Br", "4i", 0.2391, 0, 0.7167], ["Br", "8j", 0.2157, 0.3329, 0.7464]], "relaxed_in": "r²SCAN+rVV10", "starting_structure": "a calculated one from the Alexandria database"}}, "values": {"exfoliation_energy_meV_per_Å2": 12.1, "exfoliation_energy_meV_per_atom": 74, "layer_band_gap_eV": 0.53, "layer_gap_is_direct": false, "layer_least_direct_gap_within_one_spin_eV": 0.7, "layer_valence_top_at": "k = (0, 0.5)", "layer_conduction_bottom_at": "k = (0.5, −0.5)", "layer_band_gap_hse06_eV": 1.38, "layer_band_gap_with_spin_orbit_eV": 0.82, "layer_ionisation_energy_eV": 6.96, "layer_electron_affinity_eV": 6.43, "layer_magnetic_order": "ferromagnetic", "layer_net_moment_μB_per_formula_unit": 4.0, "layer_thickness_between_outermost_nuclei_Å": 3.84, "layer_strain_when_freed_percent": {"least": -0.6, "greatest": 0.8}, "layer_spacing_in_the_crystal_Å": 5.73, "shortest_contact_between_layers_Å": 3.83}, "ground_state": {"method": "r²SCAN+rVV10", "program": "dft", "energy_above_hull_meV_per_atom": 33, "magnetic_order": "ferromagnetic", "kind_of_order_is_decided_in_this_method": false}, "notes_on_the_results": {"notes": ["Where the edges lie is less sure than the gap, since other valleys may come close.", "In HSE06, by the DFT code, at the same positions and without spin–orbit coupling, the layer's gap is 1.38 eV. The crystal's gap in HSE06 is 1.37 eV.", "In the DFT code's r²SCAN+rVV10, the layer's gap is 0.82 eV with spin–orbit coupling and 0.53 eV without. The gaps alone don't show whether it has inverted the bands. The run with the coupling was started with the spins along the layer's normal.", "The layer keeps about the crystal's gap, which suggests that its f electrons fill the same orbitals. If they don't, the exfoliation energy may be far off.", "The remaining notes are on the crystal's structure and ground state.", "The ground state's moments on plutonium are the spins alone, without the orbital moments that spin–orbit coupling brings. The real moments on plutonium, and their order, may be quite different, or they may vanish.", "The magnetic order is undecided, since the lowest states are too close to rank with confidence."]}, "run_times": {"this_property": ["r²SCAN+rVV10 single point, 7 runs (8 atoms, spin-polarised): from 79 s (25 k-points, cell with vacuum) to 2.8 min (175 k-points) on 16 vCPUs, summing to 13 min.", "r²SCAN+rVV10 relaxation in a fixed cell, 6 runs (8 atoms, 25 k-points, spin-polarised, cell with vacuum): from 49 s (2 steps) to 5.3 min (8 steps) on 16 vCPUs, summing to 15 min.", "r²SCAN+rVV10 single point with band energies, 7 runs (8 atoms, spin-polarised, cell with vacuum): from 41 s (16 k-points, bands at 14 k-points) to 2.4 min (25 k-points, bands at 15 k-points) on 16 vCPUs, summing to 8.9 min.", "HSE06 single point with band energies (8 atoms, 10 k-points, bands at 4 k-points, spin-polarised, cell with vacuum): 7.5 min on 32 vCPUs (Intel Xeon).", "HSE06 single point with band energies, 2 runs (8 atoms, 3×3×3 k-mesh, bands at 5 k-points, spin-polarised): 8.8 to 14 min each on 16 vCPUs (Intel Xeon).", "PBEsol+U single point, 6 runs (8 atoms, spin-polarised): from 10 s (8 k-points) to 63 s (4 k-points, cell with vacuum) on 4 vCPUs (Intel Xeon), summing to 3.7 min.", "PBEsol+U search for the lowest filling of the orbitals, 2 runs (8 atoms, spin-polarised, light settings): 2.2 min (8 k-points) and 2.3 min (4 k-points, cell with vacuum) on 4 vCPUs (Intel Xeon).", "HSE06 single point with band energies, with its SCF unconverged, 2 runs (8 atoms, 10 k-points, bands at 4 k-points, spin-polarised, cell with vacuum): 25 s to 2.4 min each on 32 vCPUs.", "r²SCAN+rVV10+SOC single point with band energies, 2 runs (8 atoms, 16 k-points, cell with vacuum): 2.5 min (bands at 14 k-points) and 5.9 min (with a search for the band edges over many further k-points) on 16 vCPUs (Intel Xeon).", "Together these used 24 vCPU-hours."]}}